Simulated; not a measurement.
{"formula": "Y2InSi2", "space_group": "P4/mbm", "property": "relaxed structure and formation energy", "method": {"name": "r²SCAN", "program": "dft", "known_error": "On alloys and other crystals with few anions or none in our tests, it missed measured formation enthalpies by 0.05 eV per atom and volumes by 1.5% on average. Its competing phases and elements may have used one too. Put on one zero, their energies agreed within 0.13 meV per atom in nine of ten, but about one magnetic run in fifty ended in another state."}, "notes": ["A learned potential took the relaxation's first steps, and DFT finished it. No distortion of lower symmetry was looked for, except any that an order of spins or orbitals brings, so the crystal may be unstable against one.", "The hull is built from a list of measured and predicted phases of these elements, in the same method. Most of those were relaxed by a learned potential and then loosely by DFT, which in a few left the potential's cell as it was.", "In our tests the cohesive energies of 22 transition metals missed by 0.4 eV per atom on average, and a compound carries its elements' errors in proportion.", "The states at the Fermi level are averaged over about 0.1 eV.", "The formation energy is relative to hcp Y (ferromagnetic in r²SCAN, unlike the real metal; the moments lower that metal by about 40 meV per Y atom), tetragonal In and diamond Si."], "values": {"formation_energy_eV_per_atom": -0.746, "energy_above_hull_meV_per_atom": 8, "cohesive_energy_eV_per_atom": 4.74, "band_gap_eV": 0.0, "states_at_fermi_level_per_eV_per_atom": 0.31, "unenhanced_sommerfeld_coefficient_mJ_per_K2_per_mol_of_atoms": 0.73, "density_g_per_cm3": 5.32, "volume_Å3_per_atom": 21.77, "magnetic_order": "none", "dimensions_of_bonding": 3, "is_polar": false, "nearest_neighbours_Å": {"Si–Si": 2.35, "In–Si": 2.89, "Y–Si": 2.96}, "neighbours": {"Y": "6 Si (2 at 2.96 and 4 at 3.03 Å), 4 In at 3.38 Å and 5 Y (1 at 3.66 and 4 at 3.74 Å)", "In": "4 Si at 2.89 Å and 8 Y at 3.38 Å", "Si": "1 Si at 2.35 Å, 2 In at 2.89 Å and 6 Y (2 at 2.96 and 4 at 3.03 Å)"}, "lowest_mixture_of_other_formulas": [{"formula": "YSi", "space_group": "Cmcm", "share_of_atoms": 0.467, "formation_energy_eV_per_atom": -0.9, "structure_is_from": "the Materials Project"}, {"formula": "YIn3", "space_group": "Pm-3m", "share_of_atoms": 0.267, "formation_energy_eV_per_atom": -0.528, "structure_is_from": "the Materials Project"}, {"formula": "Y3Si5", "space_group": "P-62c", "share_of_atoms": 0.267, "formation_energy_eV_per_atom": -0.725, "structure_is_from": "our own calculations"}], "energy_above_that_mixture_meV_per_atom": 8}, "structure": {"cell": {"a": 7.194, "c": 4.206}, "sites": [["Y", "4g", 0.1798, 0.6798, 0], ["In", "2b", 0, 0, 0.5], ["Si", "4h", 0.3844, 0.8844, 0.5]], "relaxed_in": "r²SCAN", "before_relaxation": {"source": "a calculated one from the Alexandria database", "space_group": "P4/mbm", "cell": {"a": 7.214, "c": 4.201}, "sites": [["Y", "4g", 0.1795, 0.6795, 0], ["In", "2b", 0, 0, 0.5], ["Si", "4h", 0.3842, 0.8842, 0.5]]}}, "notes_on_the_results": {"notes": ["Another structure of this formula, one built by analogy with a form of La₂InSi₂, in space group Pbam, lies 4 meV per atom above the crystal, which counts as a tie, and has nearly the same volume.", "No lower state came from starting with parallel spins."]}, "run_times": {"relaxation_and_ground_state": ["The learned potential PET-MAD, first guess at the structure, which DFT may not use (10 atoms): 15 s on 4 vCPUs (Intel Xeon).", "r²SCAN single point, 5 runs (10 atoms): from 8 s (160 k-points, light settings) to 17 s (160 k-points, spin-polarised, light settings) on 4 vCPUs (AMD EPYC), summing to 66 s.", "r²SCAN relaxation (10 atoms, 180 k-points, 5 steps): 10 s on 16 vCPUs (AMD EPYC).", "r²SCAN single point with band energies (10 atoms, 192 k-points, bands at 128 k-points): 10 s on 16 vCPUs (AMD EPYC).", "Together these used 11 vCPU-minutes."]}}